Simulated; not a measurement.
{"formula": "In2SbAs", "space_group": "P-4m2", "property": "a calculation that gave no result", "of": {"calculation": "a search for hops in a learned potential", "settings": {"ion": "In", "by": "vacancy"}}, "method": {"name": "a search for hops in a learned potential, for the crystal as relaxed in r²SCAN+rVV10", "program": "UPET 0.3.1, and the DFT code"}, "caution": "The crystal's structure or ground state is in some doubt; see the notes after the results.", "structure": {"cell": {"a": 4.456, "c": 6.309}, "sites": [["In", "2g", 0, 0.5, 0.2669], ["Sb", "1a", 0, 0, 0], ["As", "1c", 0.5, 0.5, 0.5]], "relaxed_in": "r²SCAN+rVV10", "starting_structure": "an ordered model of a disordered alloy, made by putting other elements into a structure from the Materials Project or the Crystallography Open Database and relaxing it with the learned potential PET-OMat"}, "ground_state": {"method": "r²SCAN+rVV10", "program": "dft", "energy_above_hull_meV_per_atom": 23, "magnetic_order": "none"}, "notes_on_the_results": {"notes": ["No barrier is given for In by vacancies, since the lowest path that was found between In's own sites needs a hop of 4.61 Å, while As's lie 2.67 Å from them, so that a cycle of jumps through those, which isn't tried, may be lower. So DFT had no sound path to calculate. The search ran in the learned potential PET-MAD, in a supercell of 64 atoms that repeats every 12.6 Å, with the crystal's lattice held. The vacancy and its saddles were then relaxed again in a cell of 256 atoms (21.8 Å), whose energies are given. Energies are counted from the vacancy's lowest form. The hops are one of 4.61 Å along ⟨111⟩, with its saddle at 1.23 eV; one of 4.46 Å along a, at 1.29 eV; another of 4.46 Å along a, at 1.44 eV; one of 4.31 Å along ⟨111⟩, at 1.46 eV. As the potential relaxes them, without DFT, the hops that it followed to a saddle cross the crystal in the ab plane at 1.23 eV, which fails a check and may be far off. That figure doesn't count as a value. Every barrier, place, length and energy here, but the perfect crystal's, comes from structures that the learned potential relaxed and DFT didn't. Within one search, any second potential only recalculates the energies, with no atom moved, and its figures aren't given here.", "The remaining notes are on the crystal's structure and ground state.", "Another structure of this formula, one from Alexandria in space group I-42d, lies 13 meV per atom below the crystal.", "The ground state's bands, in r²SCAN+rVV10, touch or overlap only slightly, and that functional can close a real gap."]}, "run_times": {"this_calculation": ["The learned potential PET-MAD, relaxations and nudged elastic bands for a vacancy's hops (63 atoms, at least 4 paths, minima and saddles relaxed again with 255 atoms): 2.1 min on 16 vCPUs (Intel Xeon)."]}}